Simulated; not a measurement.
{"series": "Ions by the loss of X from Te(NEtMe)X, in the gas", "what_changes": "the ligand X", "about": "These values are gathered from the members' own records, and the series may have further members that aren't given here. A pair of members is compared in the methods that have both. The methods disagree on it if two put it in opposite orders, each by more than any stated margin, and it's otherwise too close to tell if one is within that margin. Signs are counted likewise. A percentage is null where the mean size is within the margin. Agreement between methods doesn't show that they're right.", "quantities": [{"quantity": "the threshold at 0 K of dissociative attachment, with the electron on what is lost, in eV", "methods_and_checks": ["A threshold is the least energy that an electron has to bring for the parts at rest, with no barrier or resonance calculated, and a negative one means that the step gives out energy. Single points in PySCF, in a triple-zeta basis with diffuse functions (quadruple zeta for CCSD(T)), on ωB97X-D3(BJ) structures, with a shared spin–orbit shift and, unless the value is vertical, zero-point energy. A member may never have been made. Each ion has the lowest form that any start reached. Other isomers weren't searched for, and may lie lower. Thresholds of attachment aren't checked against measurements."], "members": [{"member": "e⁻ + TeH(NEtMe) → Te(NEtMe) + H⁻ (X = H)", "ωB97M-V": 1.75, "PBE0-D3(BJ)": 1.83, "r²SCAN-D4": 1.73, "B2GP-PLYP-D3(BJ)": 1.89, "CCSD(T)": 1.81}, {"member": "e⁻ + TeCl(NEtMe) → Te(NEtMe) + Cl⁻ (X = Cl)", "ωB97M-V": -0.84, "PBE0-D3(BJ)": -0.77, "r²SCAN-D4": -0.84, "B2GP-PLYP-D3(BJ)": -0.84, "CCSD(T)": -0.79}, {"member": "e⁻ + Te(NH2)(NEtMe) → Te(NEtMe) + NH2⁻ (X = NH2, amido)", "ωB97M-V": 1.54, "PBE0-D3(BJ)": 1.59, "r²SCAN-D4": 1.46, "B2GP-PLYP-D3(BJ)": 1.49, "CCSD(T)": 1.51}, {"member": "e⁻ + Te(NHMe)(NEtMe) → Te(NEtMe) + NHMe⁻ (X = NHMe, methylamido)", "ωB97M-V": 1.59, "PBE0-D3(BJ)": 1.61, "r²SCAN-D4": 1.48, "B2GP-PLYP-D3(BJ)": 1.59, "CCSD(T)": 1.61}, {"member": "e⁻ + Te(NEtMe)2 → Te(NEtMe) + NEtMe⁻ (X = NEtMe, ethylmethylamido)", "ωB97M-V": 1.14, "PBE0-D3(BJ)": 1.13, "r²SCAN-D4": 0.94, "B2GP-PLYP-D3(BJ)": 1.15, "CCSD(T)": 1.2}], "agreement": {"margin": 0.05, "all methods": {"on_each_member's_sign": {"agree": 5, "disagree": 0}, "on_each_pair's_order": {"agree": 9, "disagree": 0, "too_close_to_tell": 1}}, "PBE0-D3(BJ) against ωB97M-V": {"on_each_member's_sign": {"agree": 5, "disagree": 0}, "on_each_pair's_order": {"agree": 9, "disagree": 0, "too_close_to_tell": 1}, "mean_difference": 0.042, "mean_absolute_difference_as_percent_of_the_mean_size": 3.4, "mean_absolute_difference_in_changes_between_members_as_percent_of_their_mean_size": 4.1}, "r²SCAN-D4 against ωB97M-V": {"on_each_member's_sign": {"agree": 5, "disagree": 0}, "on_each_pair's_order": {"agree": 9, "disagree": 0, "too_close_to_tell": 1}, "mean_difference": -0.082, "mean_absolute_difference_as_percent_of_the_mean_size": 6.0, "mean_absolute_difference_in_changes_between_members_as_percent_of_their_mean_size": 8.7}, "B2GP-PLYP-D3(BJ) against ωB97M-V": {"on_each_member's_sign": {"agree": 5, "disagree": 0}, "on_each_pair's_order": {"agree": 9, "disagree": 0, "too_close_to_tell": 1}, "mean_difference": 0.02, "mean_absolute_difference_as_percent_of_the_mean_size": 2.9, "mean_absolute_difference_in_changes_between_members_as_percent_of_their_mean_size": 6.9}, "CCSD(T) against ωB97M-V": {"on_each_member's_sign": {"agree": 5, "disagree": 0}, "on_each_pair's_order": {"agree": 9, "disagree": 0, "too_close_to_tell": 1}, "mean_difference": 0.032, "mean_absolute_difference_as_percent_of_the_mean_size": 3.2, "mean_absolute_difference_in_changes_between_members_as_percent_of_their_mean_size": 3.9}}}, {"quantity": "the threshold at 0 K of dissociative ionisation, in eV", "methods_and_checks": ["A threshold is the least energy that an electron has to bring for the parts at rest, with no barrier or resonance calculated, and a negative one means that the step gives out energy. Single points in PySCF, in a triple-zeta basis with diffuse functions (quadruple zeta for CCSD(T)), on ωB97X-D3(BJ) structures, with a shared spin–orbit shift and, unless the value is vertical, zero-point energy. A member may never have been made. Each ion has the lowest form that any start reached. Other isomers weren't searched for, and may lie lower. The check that follows covers only the members that are marked as within it. On 16 measured thresholds of dissociative ionisation (of halomethanes, three hydrides and three carbonyls), ωB97M-V is off by a mean of 0.25 eV (2.1%), which passes the limit of 3% that was set beforehand, as do its trends."], "members": [{"member": "e⁻ + TeH(NEtMe) → Te(NEtMe)⁺ + H + 2 e⁻ (X = H)", "note": "The triplet of Te(NEtMe)⁺ lies too close to its singlet to be sure of its spin. In ωB97M-V, Te(NEtMe)⁺ is a mixture of spins (⟨S²⟩ is 0.25, against 0.00 for a pure singlet), and no energy is corrected for that.", "ωB97M-V": 9.92, "PBE0-D3(BJ)": 9.78, "r²SCAN-D4": 9.72, "B2GP-PLYP-D3(BJ)": 9.71, "CCSD(T)": 9.79}, {"member": "e⁻ + TeCl(NEtMe) → Te(NEtMe)⁺ + Cl + 2 e⁻ (X = Cl)", "note": "The triplet of Te(NEtMe)⁺ lies too close to its singlet to be sure of its spin. In ωB97M-V, Te(NEtMe)⁺ is a mixture of spins (⟨S²⟩ is 0.25, against 0.00 for a pure singlet), and no energy is corrected for that.", "ωB97M-V": 10.15, "PBE0-D3(BJ)": 10.11, "r²SCAN-D4": 10.04, "B2GP-PLYP-D3(BJ)": 9.98, "CCSD(T)": 9.99}, {"member": "e⁻ + Te(NH2)(NEtMe) → Te(NEtMe)⁺ + NH2 + 2 e⁻ (X = NH2, amido)", "note": "The triplet of Te(NEtMe)⁺ lies too close to its singlet to be sure of its spin. In ωB97M-V, Te(NEtMe)⁺ is a mixture of spins (⟨S²⟩ is 0.25, against 0.00 for a pure singlet), and no energy is corrected for that.", "ωB97M-V": 9.62, "PBE0-D3(BJ)": 9.49, "r²SCAN-D4": 9.31, "B2GP-PLYP-D3(BJ)": 9.45, "CCSD(T)": 9.49}, {"member": "e⁻ + Te(NHMe)(NEtMe) → Te(NEtMe)⁺ + NHMe + 2 e⁻ (X = NHMe, methylamido)", "note": "The triplet of Te(NEtMe)⁺ lies too close to its singlet to be sure of its spin. In ωB97M-V, Te(NEtMe)⁺ is a mixture of spins (⟨S²⟩ is 0.25, against 0.00 for a pure singlet), and no energy is corrected for that.", "ωB97M-V": 9.38, "PBE0-D3(BJ)": 9.25, "r²SCAN-D4": 9.04, "B2GP-PLYP-D3(BJ)": 9.26, "CCSD(T)": 9.31}, {"member": "e⁻ + Te(NEtMe)2 → Te(NEtMe)⁺ + NEtMe + 2 e⁻ (X = NEtMe, ethylmethylamido)", "note": "The triplet of Te(NEtMe)⁺ lies too close to its singlet to be sure of its spin. In ωB97M-V, Te(NEtMe)⁺ is a mixture of spins (⟨S²⟩ is 0.25, against 0.00 for a pure singlet), and no energy is corrected for that.", "ωB97M-V": 9.11, "PBE0-D3(BJ)": 8.99, "r²SCAN-D4": 8.76, "B2GP-PLYP-D3(BJ)": 9.03, "CCSD(T)": 9.09}], "agreement": {"margin": 0.05, "all methods": {"on_each_member's_sign": {"agree": 5, "disagree": 0}, "on_each_pair's_order": {"agree": 10, "disagree": 0}}, "PBE0-D3(BJ) against ωB97M-V": {"on_each_member's_sign": {"agree": 5, "disagree": 0}, "on_each_pair's_order": {"agree": 10, "disagree": 0}, "mean_difference": -0.112, "mean_absolute_difference_as_percent_of_the_mean_size": 1.2, "mean_absolute_difference_in_changes_between_members_as_percent_of_their_mean_size": 8.0}, "r²SCAN-D4 against ωB97M-V": {"on_each_member's_sign": {"agree": 5, "disagree": 0}, "on_each_pair's_order": {"agree": 10, "disagree": 0}, "mean_difference": -0.262, "mean_absolute_difference_as_percent_of_the_mean_size": 2.7, "mean_absolute_difference_in_changes_between_members_as_percent_of_their_mean_size": 23.7}, "B2GP-PLYP-D3(BJ) against ωB97M-V": {"on_each_member's_sign": {"agree": 5, "disagree": 0}, "on_each_pair's_order": {"agree": 10, "disagree": 0}, "mean_difference": -0.15, "mean_absolute_difference_as_percent_of_the_mean_size": 1.6, "mean_absolute_difference_in_changes_between_members_as_percent_of_their_mean_size": 11.8}, "CCSD(T) against ωB97M-V": {"on_each_member's_sign": {"agree": 5, "disagree": 0}, "on_each_pair's_order": {"agree": 10, "disagree": 0}, "mean_difference": -0.102, "mean_absolute_difference_as_percent_of_the_mean_size": 1.1, "mean_absolute_difference_in_changes_between_members_as_percent_of_their_mean_size": 13.0}}}, {"quantity": "the threshold at 0 K of dissociative attachment, with the electron on what remains, in eV", "methods_and_checks": ["A threshold is the least energy that an electron has to bring for the parts at rest, with no barrier or resonance calculated, and a negative one means that the step gives out energy. Single points in PySCF, in a triple-zeta basis with diffuse functions (quadruple zeta for CCSD(T)), on ωB97X-D3(BJ) structures, with a shared spin–orbit shift and, unless the value is vertical, zero-point energy. A member may never have been made. Each ion has the lowest form that any start reached. Other isomers weren't searched for, and may lie lower. Thresholds of attachment aren't checked against measurements."], "members": [{"member": "e⁻ + TeH(NEtMe) → Te(NEtMe)⁻ + H (X = H)", "ωB97M-V": 0.87, "PBE0-D3(BJ)": 0.85, "r²SCAN-D4": 0.85, "B2GP-PLYP-D3(BJ)": 0.83, "CCSD(T)": 0.83}, {"member": "e⁻ + TeCl(NEtMe) → Te(NEtMe)⁻ + Cl (X = Cl)", "ωB97M-V": 1.1, "PBE0-D3(BJ)": 1.18, "r²SCAN-D4": 1.17, "B2GP-PLYP-D3(BJ)": 1.1, "CCSD(T)": 1.03}, {"member": "e⁻ + Te(NH2)(NEtMe) → Te(NEtMe)⁻ + NH2 (X = NH2, amido)", "ωB97M-V": 0.57, "PBE0-D3(BJ)": 0.57, "r²SCAN-D4": 0.44, "B2GP-PLYP-D3(BJ)": 0.57, "CCSD(T)": 0.53}, {"member": "e⁻ + Te(NHMe)(NEtMe) → Te(NEtMe)⁻ + NHMe (X = NHMe, methylamido)", "ωB97M-V": 0.33, "PBE0-D3(BJ)": 0.32, "r²SCAN-D4": 0.17, "B2GP-PLYP-D3(BJ)": 0.38, "CCSD(T)": 0.35}, {"member": "e⁻ + Te(NEtMe)2 → Te(NEtMe)⁻ + NEtMe (X = NEtMe, ethylmethylamido)", "ωB97M-V": 0.06, "PBE0-D3(BJ)": 0.06, "r²SCAN-D4": -0.11, "B2GP-PLYP-D3(BJ)": 0.15, "CCSD(T)": 0.13}], "agreement": {"margin": 0.05, "all methods": {"on_each_member's_sign": {"agree": 4, "disagree": 1}, "on_each_pair's_order": {"agree": 10, "disagree": 0}}, "PBE0-D3(BJ) against ωB97M-V": {"on_each_member's_sign": {"agree": 5, "disagree": 0}, "on_each_pair's_order": {"agree": 10, "disagree": 0}, "mean_difference": 0.01, "mean_absolute_difference_as_percent_of_the_mean_size": 3.8, "mean_absolute_difference_in_changes_between_members_as_percent_of_their_mean_size": 8.0}, "r²SCAN-D4 against ωB97M-V": {"on_each_member's_sign": {"agree": 4, "disagree": 1}, "on_each_pair's_order": {"agree": 10, "disagree": 0}, "mean_difference": -0.082, "mean_absolute_difference_as_percent_of_the_mean_size": 18.8, "mean_absolute_difference_in_changes_between_members_as_percent_of_their_mean_size": 23.7}, "B2GP-PLYP-D3(BJ) against ωB97M-V": {"on_each_member's_sign": {"agree": 5, "disagree": 0}, "on_each_pair's_order": {"agree": 10, "disagree": 0}, "mean_difference": 0.02, "mean_absolute_difference_as_percent_of_the_mean_size": 6.1, "mean_absolute_difference_in_changes_between_members_as_percent_of_their_mean_size": 11.8}, "CCSD(T) against ωB97M-V": {"on_each_member's_sign": {"agree": 5, "disagree": 0}, "on_each_pair's_order": {"agree": 10, "disagree": 0}, "mean_difference": -0.012, "mean_absolute_difference_as_percent_of_the_mean_size": 8.2, "mean_absolute_difference_in_changes_between_members_as_percent_of_their_mean_size": 13.0}}}]}